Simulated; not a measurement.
{"formula": "Ba2YCoO5", "space_group": "P2_1", "property": "magnetic ground state among collinear orders", "method": {"name": "r²SCAN+U (U = 2.3 eV on Co)", "program": "dft", "known_error": "On oxides and halides with a U in our tests, it told rightly whether a magnet has a net moment or is an antiferromagnet in 158 of 184, missed measured ordered moments by 0.3 μB on average, and gave an order to 10 of 11 that really have none. Its competing phases and elements may have used any of our builds. Put on one zero, their energies agreed within 0.13 meV per atom in nine of ten, but about one magnetic run in fifty ended in another state."}, "notes": ["The moments are spins alone, and a site's is that within a sphere whose radius is about 0.4 of its atom's shortest bond.", "A label such as O1 counts that element's sites, in the structure's order.", "In our tests on oxides, the gap in r²SCAN with a U missed measured ones by 0.5 eV on average, and was about as often too wide as too narrow.", "With a U, an order of the d orbitals can distort a crystal far more than it really does."], "caution": "Some of these results are doubtful; see the notes after them.", "values": {"magnetic_order": "antiferromagnetic", "kind_of_order_is_decided_in_this_method": true, "net_moment_μB_per_formula_unit": 0.0, "site_moments_μB": {"Co": [2.7, -2.7], "O1": [0.1, -0.1], "O3": [0.16, -0.16], "O5": [0.32, -0.32]}, "list_of_orders_from_another_structure_or_filling": [{"order": "the ground state's order (spins opposed in all of the Co–Co pairs at 3.51 Å, none at 5.73 Å and half at 7.75 Å)", "energy_meV_per_magnetic_atom": -61}, {"order": "spins opposed in all of the Co–Co pairs at 3.51 Å, all at 5.73 Å and half at 7.75 Å", "energy_meV_per_magnetic_atom": -59}, {"order": "spins opposed in none of the Co–Co pairs at 3.51 Å, all at 5.73 Å and all at 7.75 Å", "energy_meV_per_magnetic_atom": -1.6}, {"order": "spins opposed in none of the Co–Co pairs at 3.51 Å, all at 5.73 Å and none at 7.75 Å", "energy_meV_per_magnetic_atom": -0.9}, {"order": "parallel spins", "energy_meV_per_magnetic_atom": 0}]}, "structure": {"cell": {"a": 3.513, "b": 11.139, "c": 7.743, "beta": 102.74}, "sites": [["Ba", "2a", 0.1046, 0, 0.2245], ["Ba", "2a", 0.1363, 0.3528, 0.2748], ["Y", "2a", 0.2123, 0.6513, 0.4019], ["Co", "2a", 0.4313, 0.2431, 0.9103], ["O", "2a", 0.0422, 0.6699, 0.0826], ["O", "2a", 0.2853, 0.0224, 0.5847], ["O", "2a", 0.3198, 0.2849, 0.6563], ["O", "2a", 0.348, 0.6725, 0.6861], ["O", "2a", 0.4832, 0.8877, 0.9928]], "relaxed_in": "r²SCAN+U (U = 2.3 eV on Co)", "starting_structure": "a calculated one from the Alexandria database"}, "ground_state": {"method": "r²SCAN+U", "program": "dft", "energy_above_hull_meV_per_atom": 77}, "notes_on_the_results": {"notes": ["By their coarse meshes of k-points, the list's energies can be several meV off.", "The runs in the list of orders had another structure, spin state or filling of the orbitals than the ground state, so their energies don't measure the coupling of its spins.", "The crystal's relaxation began in space group Cmc2_1 with 18 atoms in the primitive cell, and didn't keep that symmetry.", "Another structure of this formula, one from the Materials Project in space group P2_1/c, lies 76 meV per atom below the crystal.", "Spins are opposed in all of the Co–Co pairs at 3.51 Å. The spins form alternating (100) layers, 3.4 Å apart.", "This is the lowest state found from 18 collinear starts. The list's distances and energies, per Co, are from rougher runs with fewer k-points, on one structure close to the final one. With the two compared states relaxed and with the full k-points, this state lies 66 meV per Co below parallel spins. The list leaves out further states, from −0.8 up.", "Parallel spins gain 81 meV per Co by a distortion that changes the crystal's symmetry, to which an opposed order led, and the comparison allows for that.", "The electrons with a U may settle in several states, and this is the lowest that a search found in this cell. The orbitals with a U have less symmetry than the starting structure, and the atoms were free to follow."]}}